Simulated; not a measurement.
{"formula": "LiCeP4O12", "space_group": "C2/c", "property": "dielectric response", "method": {"name": "r²SCAN+U (U = 1 eV on Ce) finite displacements for the vibrations and the Born charges, by forces and Berry phases, and HSE06 perturbation theory for the electronic permittivity, at 0 K, in its magnetic order", "program": "dft", "known_error": "In our tests of this method on magnetic insulators in which HSE06 gave a value, most of them with a U, the electronic permittivity was typically 5% from the measured one (12 crystals, whose mean errors reached 10%), and the static one typically 7% (15, many measured at room temperature, whose mean errors reached 21%)."}, "notes": ["Perturbation theory here doesn't take r²SCAN with spin, so the electronic permittivity is HSE06's, on the same structure.", "The indices and the reflectance, at normal incidence, hold well below the gap and above the vibrations, and the polarisability is by Clausius and Mossotti's relation. A single permittivity is a mean over directions, and the single index and the reflectance follow from the mean electronic permittivity. The principal indices are listed lowest first, and the birefringence is their spread.", "Tensors have x along a and y in the plane of a and b, and a Born tensor is that of the atom at its site's listed position, with a row for each direction of the field. An element's sites are numbered in the structure's order.", "The listed frequencies are harmonic, at Γ and transverse, with each degenerate set given once. Stability away from Γ wasn't calculated.", "The remaining notes are on the crystal's structure and ground state.", "In our tests on UO₂, CeO₂ and CeF₃, the gap in r²SCAN+U was about 1 to 3 eV too narrow (against the measured gaps in Chen and Kaltsoyannis, J. Phys. Chem. C 126, 11426, 2022; Lukens et al., Chemical Science, 2023; and Itoh et al., Journal of Luminescence, 2009).", "r²SCAN+U can choose the wrong magnetic order, or give one to a crystal that really has none."], "caution": "The crystal's structure or ground state is in some doubt; see the notes after the results.", "values": {"static_permittivity": 6.33, "electronic_permittivity": 2.56, "ionic_permittivity": 3.77, "refractive_index": 1.6, "principal_refractive_indices": [1.595, 1.597, 1.605], "birefringence": 0.009, "reflectance_below_the_gap": 0.053, "electronic_polarisability_Å3_per_formula_unit": 19.0, "static_permittivity_tensor": [[6.23, 0, 0.24], [0, 6.4, 0], [0.24, 0, 6.35]], "electronic_permittivity_tensor": [[2.56, 0, 0.01], [0, 2.55, 0], [0.01, 0, 2.56]], "born_charges_e": [{"site": "Li", "mean": 1.08, "tensor": [[1.02, 0, -0.08], [0, 1.07, 0], [-0.05, 0, 1.17]]}, {"site": "Ce", "mean": 4.25, "tensor": [[4.38, 0, -0.39], [0, 3.97, 0], [-0.51, 0, 4.4]]}, {"site": "P1", "mean": 3.66, "tensor": [[3.66, 0.23, 0.79], [-0.01, 3.8, 0.39], [0.09, -0.42, 3.52]]}, {"site": "P2", "mean": 3.71, "tensor": [[3.73, 0.21, -0.17], [0.22, 3.82, -0.36], [0.67, 0.03, 3.58]]}, {"site": "O1", "mean": -1.59, "tensor": [[-2.19, -0.45, 0.2], [-0.33, -1.47, 0.06], [0.23, 0.15, -1.11]]}, {"site": "O2", "mean": -1.66, "tensor": [[-1.01, 0.04, -0.08], [0.05, -1.69, 0.65], [-0.19, 0.51, -2.28]]}, {"site": "O3", "mean": -1.64, "tensor": [[-1.04, -0.09, -0.12], [-0.18, -1.7, 0.69], [0.04, 0.76, -2.2]]}, {"site": "O4", "mean": -1.61, "tensor": [[-2.44, -0.07, 0.62], [-0.13, -1.11, 0], [0.44, -0.05, -1.27]]}, {"site": "O5", "mean": -1.73, "tensor": [[-1.11, -0.25, 0.08], [-0.39, -3.05, 0.43], [0.09, 0.24, -1.04]]}, {"site": "O6", "mean": -1.8, "tensor": [[-2.3, -0.46, -1.09], [-0.62, -1.11, -0.46], [-1.09, -0.27, -1.99]]}], "infrared_active_frequencies_cm-1": [92, 124, 128, 144, 146, 154, 158, 159, 166, 185, 196, 209, 270, 272, 303, 317, 330, 330, 341, 355, 382, 391, 396, 429, 432, 456, 467, 473, 494, 508, 516, 537, 567, 589, 595, 676, 727, 745, 804, 913, 999, 1024, 1063, 1071, 1103, 1111, 1152, 1215, 1229, 1236, 1310], "permittivity_that_each_adds": [0.05, 0.2, 0.09, 0.08, 0.2, 0.3, 0.52, 0.0, 0.26, 0.02, 0.01, 0.0, 0.16, 0.0, 0.12, 0.0, 0.06, 0.03, 0.1, 0.0, 0.02, 0.06, 0.12, 0.08, 0.04, 0.04, 0.05, 0.0, 0.13, 0.01, 0.3, 0.03, 0.05, 0.01, 0.0, 0.0, 0.01, 0.02, 0.0, 0.13, 0.04, 0.18, 0.0, 0.04, 0.01, 0.02, 0.0, 0.0, 0.13, 0.03, 0.0], "other_optical_frequencies_cm-1": [64, 78, 82, 103, 108, 115, 119, 125, 146, 164, 173, 173, 192, 199, 213, 257, 272, 304, 312, 316, 329, 353, 378, 394, 397, 399, 412, 431, 452, 455, 472, 506, 520, 527, 559, 571, 592, 593, 689, 721, 763, 795, 913, 1005, 1035, 1063, 1072, 1098, 1120, 1169, 1212, 1222, 1234, 1243], "highest_polar_longitudinal_frequency_cm-1": 1332}, "structure": {"cell": {"a": 16.536, "b": 7.1, "c": 9.868, "beta": 126.42}, "sites": [["Li", "4e", 0, 0.1999, 0.25], ["Ce", "4e", 0, 0.6977, 0.25], ["P", "8f", 0.1386, 0.0614, 0.1647], ["P", "8f", 0.1495, 0.3363, 0.5965], ["O", "8f", 0.0653, 0.009, 0.201], ["O", "8f", 0.0752, 0.3953, 0.4175], ["O", "8f", 0.1148, 0.2237, 0.0514], ["O", "8f", 0.1307, 0.3821, 0.7227], ["O", "8f", 0.1615, 0.1129, 0.5906], ["O", "8f", 0.2433, 0.092, 0.3453]], "relaxed_in": "r²SCAN+U (U = 1 eV on Ce)", "starting_structure": "a measured one from the Crystallography Open Database"}, "ground_state": {"method": "r²SCAN+U", "program": "dft", "energy_above_hull_meV_per_atom": 0, "magnetic_order": "ferromagnetic", "kind_of_order_is_decided_in_this_method": false}, "notes_on_the_results": {"notes": ["Of the 3.77 that the ions add to the mean permittivity, 0.52 comes from the vibration at 158 cm⁻¹ (kinetic energy 44% O, 35% Ce and 21% P). The lowest vibration that adds 0.1 or more is at 124 cm⁻¹ (56% O, 25% Ce and 19% P), and adds 0.20. The polar vibrations' mean frequency, weighted by what each adds and taken over inverse squares, is 209 cm⁻¹. That leaves out those under 124 cm⁻¹, which together add only 0.05.", "The lowest optical vibration's kinetic energy is 55% Ce, 29% O and 16% P, and the highest one's 56% O and 44% P.", "The structure's symmetry forbids piezoelectricity.", "For comparison, the crystal was relaxed again and calculated wholly in PBEsol, with a U of 4 eV on Ce. Its volume there is 0.3% larger. Its gap on the k-mesh is then 4.08 eV. That gives a mean electronic permittivity of 2.77 and a static one of 6.70, with the lowest vibration at 63 cm⁻¹. That relaxation, and any run in PBEsol with phonons or Berry phases, count in this record's times, but not in its values.", "The remaining notes are on the crystal's structure and ground state.", "The magnetic order is undecided, since the lowest states are too close to rank with confidence."]}, "run_times": {"this_property": ["r²SCAN+U finite-difference Γ-point phonons with their ground state (36 atoms, 36 k-points, spin-polarised): 2.8 h on 16 vCPUs (Intel Xeon).", "r²SCAN+U single point with Berry-phase polarisation, 55 runs (36 atoms, 4×4×4 k-mesh, spin-polarised): 2.5 to 9.4 min each on 16 vCPUs, summing to 5.2 h.", "HSE06 single point (36 atoms, 16 k-points, spin-polarised): 7.8 min on 16 vCPUs (Intel Xeon).", "HSE06 DFPT permittivity and Born charges with their ground state (36 atoms, 16 k-points, spin-polarised): 41 min on 32 vCPUs (Intel Xeon).", "PBEsol+U single point, 2 runs (36 atoms, 24 k-points, spin-polarised): 27 to 36 s each on 4 vCPUs (AMD EPYC).", "PBEsol+U single point (36 atoms, 96 k-points, spin-polarised): 73 s on 16 vCPUs (Intel Xeon).", "PBEsol+U search for the lowest filling of the orbitals (36 atoms, 8 k-points, spin-polarised, light settings): 5.0 min on 4 vCPUs (AMD EPYC).", "PBEsol+U relaxation (36 atoms, 24 k-points, spin-polarised, 9 steps): 2.5 min on 16 vCPUs (Intel Xeon).", "PBEsol+U single point with band energies, 2 runs (36 atoms, 96 k-points, spin-polarised): 95 s (bands at 41 k-points) and 1.9 min (bands at 78 k-points) on 16 vCPUs (Intel Xeon).", "PBEsol+U DFPT Γ-point phonons, permittivity and Born charges with their ground state (36 atoms, 24 k-points, spin-polarised): 47 min on 16 vCPUs (AMD EPYC).", "Together these used 168 vCPU-hours."]}}